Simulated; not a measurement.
{"formula": "Ti3Nb3Al2", "space_group": "Pmmm", "property": "relaxed structure and formation energy", "method": {"name": "r²SCAN", "program": "dft", "known_error": "On alloys and other crystals with few anions or none in our tests, it missed measured formation enthalpies by 0.05 eV per atom and volumes by 1.5% on average. Its competing phases and elements may have used any of our builds. Put on one zero, their energies agreed within 0.13 meV per atom in nine of ten, but about one magnetic run in fifty ended in another state."}, "notes": ["A learned potential took the relaxation's first steps, and DFT finished it. No distortion of lower symmetry was looked for, except any that an order of spins or orbitals brings, so the crystal may be unstable against one.", "The hull is built from a list of measured and predicted phases of these elements, in the same method. Most of those were relaxed by a learned potential and then loosely by DFT, which in a few left the potential's cell as it was.", "In our tests the cohesive energies of 22 transition metals missed by 0.4 eV per atom on average, and a compound carries its elements' errors in proportion.", "The states at the Fermi level are averaged over about 0.1 eV.", "A label such as Ti1 counts that element's sites, in the structure's order.", "The formation energy is relative to ω-Ti (lower in r²SCAN than its usual form), bcc Nb and fcc Al.", "Our list of phases has no other structure of this formula, so none was compared."], "caution": "Some of these results are doubtful; see the notes after them.", "structure": {"cell": {"a": 4.212, "b": 4.449, "c": 7.229}, "sites": [["Ti", "1a", 0, 0, 0], ["Ti", "1c", 0, 0, 0.5], ["Ti", "1f", 0.5, 0.5, 0], ["Nb", "1h", 0.5, 0.5, 0.5], ["Nb", "2r", 0, 0.5, 0.2491], ["Al", "2s", 0.5, 0, 0.2474]], "relaxed_in": "r²SCAN", "before_relaxation": {"source": "a calculated one from the Alexandria database", "space_group": "Pmmm", "cell": {"a": 4.242, "b": 4.409, "c": 7.283}, "sites": [["Ti", "1a", 0, 0, 0], ["Ti", "1c", 0, 0, 0.5], ["Ti", "1f", 0.5, 0.5, 0], ["Nb", "1h", 0.5, 0.5, 0.5], ["Nb", "2r", 0, 0.5, 0.2487], ["Al", "2s", 0.5, 0, 0.2471]]}}, "values": {"formation_energy_eV_per_atom": -0.261, "energy_above_hull_meV_per_atom": 30, "cohesive_energy_eV_per_atom": 5.33, "band_gap_eV": 0.0, "states_at_fermi_level_per_eV_per_atom": 0.78, "unenhanced_sommerfeld_coefficient_mJ_per_K2_per_mol_of_atoms": 1.84, "density_g_per_cm3": 5.84, "volume_Å3_per_atom": 16.93, "magnetic_order": "ferrimagnetic", "kind_of_order_is_decided_in_this_method": false, "net_moment_μB_per_formula_unit": 0.12, "dimensions_of_bonding": 3, "is_polar": false, "nearest_neighbours_Å": {"Ti–Al": 2.76, "Ti–Nb": 2.77, "Nb–Nb": 2.78}, "neighbours": {"Ti1": "4 Al at 2.76 Å, 4 Nb at 2.86 Å and 4 Ti at 3.06 Å [cuboctahedron]", "Ti2": "4 Al at 2.79 Å and 8 Nb (4 at 2.87 and 4 at 3.06 Å) [cuboctahedron]", "Ti3": "4 Nb at 2.77 Å, 4 Al at 2.85 Å and 4 Ti at 3.06 Å [cuboctahedron]", "Nb1": "4 Nb at 2.78 Å, 4 Al at 2.88 Å and 4 Ti at 3.06 Å [cuboctahedron]", "Nb2": "6 Ti (2 at 2.77, 2 at 2.86 and 2 at 2.87 Å), 2 Nb at 2.78 Å and 4 Al at 3.06 Å [cuboctahedron]", "Al": "6 Ti (2 at 2.76, 2 at 2.79 and 2 at 2.85 Å) and 6 Nb (2 at 2.88 and 4 at 3.06 Å) [cuboctahedron]"}, "shortest_distances_of_other_pairs_Å": {"Al–Al": 3.58}, "lowest_mixture_of_other_formulas": [{"formula": "Ti2NbAl", "space_group": "Cmcm", "share_of_atoms": 0.5, "formation_energy_eV_per_atom": -0.3, "structure_is_from": "the Materials Project"}, {"formula": "TiNbAl", "space_group": "P6_3/mmc", "share_of_atoms": 0.375, "formation_energy_eV_per_atom": -0.377, "structure_is_by_analogy": true}, {"formula": "Nb", "share_of_atoms": 0.125}], "energy_above_that_mixture_meV_per_atom": 30}, "notes_on_the_results": {"notes": ["Another order lies about as low in the rougher runs, and the net moment is small, so the kind of order isn't decided.", "DFT often gives a metal weak moments that the real one lacks, so this one's may not be real."]}, "run_times": {"relaxation_and_ground_state": ["The learned potential PET-MAD, first guess at the structure, which DFT may not use (8 atoms): 16 s on 4 vCPUs (AMD EPYC).", "r²SCAN single point, 9 runs (8 atoms): from 9 s (240 k-points, light settings) to 22 s (64 k-points, spin-polarised) on 4 vCPUs (AMD EPYC), summing to 2.3 min.", "r²SCAN single point, 4 runs (spin-polarised): from 15 s to 26 s (both of those: 16 atoms, 120 k-points, light settings) on 16 vCPUs (AMD EPYC), summing to 77 s.", "r²SCAN relaxation (8 atoms, 280 k-points, spin-polarised, 8 steps): 20 s on 16 vCPUs (AMD EPYC).", "r²SCAN single point, 8 runs (16 atoms, spin-polarised, light settings): from 46 s to 94 s (both of those: 144 k-points) on 16 vCPUs (AMD EPYC), summing to 9.2 min.", "r²SCAN single point with band energies (8 atoms, 640 k-points, bands at 290 k-points, spin-polarised): 17 s on 16 vCPUs (AMD EPYC).", "Together these used 3.1 vCPU-hours."]}}